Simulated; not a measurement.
{"formula": "LiVHP2O7", "space_group": "P-1", "property": "magnetocrystalline anisotropy and orbital moments", "method": {"name": "r²SCAN with spin–orbit coupling, in the projected form, by second variation", "program": "dft", "known_error": "On insulators with first-row d³ or high-spin d⁵ ions in our tests, it missed the measured anisotropy by up to 0.35 meV per magnetic atom. On eight of those in the DFT code, second variation missed by up to 0.13 meV, which was half of that crystal's measured value, and gave the wrong sign for one with a tiny anisotropy. r²SCAN has no unique form for spins that can tilt. On 60 random magnets with small cells, in the DFT code but with older PAW data and coarser k-meshes, the spin–orbit part in its multicollinear form, which we trust less, differed from the projected form's by a median of 21%, and had the other sign for 6. In the projected form, second variation came within 10% of self-consistent runs for 56 of the 58 of those that had both."}, "notes": ["Spin–orbit coupling is added to the collinear state by second variation. In r²SCAN the spin moments within atomic spheres are V ±2.26 μB. This calculation leaves out the U, so its moments and gap differ from the ground state's. Without spin–orbit coupling, and on a rough k-mesh, the gap is about 2.5 eV.", "The anisotropy is for 0 K, and includes the dipolar energy. We haven't tested the orbital moments against measurements.", "The remaining notes are on the crystal's structure and ground state.", "In our tests on oxides, the gap in r²SCAN with a U missed measured ones by 0.5 eV on average, and was about as often too wide as too narrow.", "r²SCAN+U can choose the wrong magnetic order, or give one to a crystal that really has none."], "caution": "Some of these results are doubtful; see the notes after them.", "values": {"anisotropy_constant_MJ_per_m3": 0.014, "anisotropy_energy_meV_per_magnetic_atom": 0.011, "easy_axis": "[1 0.26 0.66]", "hard_axis": "[−0.66 −0.21 1]", "direction_is_clear_of_the_known_error": false, "orbital_moments_μB": {"spins along [1 0.26 0.66]": {"V": -0.028}, "spins along [−0.35 1 −0.31]": {"V": -0.027}}}, "structure": {"cell": {"a": 6.385, "b": 6.492, "c": 6.543, "alpha": 69.18, "beta": 86.96, "gamma": 82.57}, "sites": [["Li", "2i", 0.0984, 0.2821, 0.1546], ["V", "2i", 0.3495, 0.403, 0.7203], ["H", "2i", 0.1592, 0.8435, 0.5035], ["P", "2i", 0.1542, 0.7218, 0.2379], ["P", "2i", 0.3968, 0.8602, 0.8216], ["O", "2i", 0.021, 0.381, 0.8248], ["O", "2i", 0.072, 0.8805, 0.3649], ["O", "2i", 0.2429, 0.887, 0.0222], ["O", "2i", 0.2706, 0.7324, 0.7234], ["O", "2i", 0.3266, 0.5493, 0.3664], ["O", "2i", 0.4126, 0.0949, 0.678], ["O", "2i", 0.3999, 0.2737, 0.0703]], "relaxed_in": "r²SCAN+U (U = 1 eV on V)", "starting_structure": "a calculated one from the Materials Project"}, "ground_state": {"method": "r²SCAN+U", "program": "dft", "energy_above_hull_meV_per_atom": 49, "magnetic_order": "antiferromagnetic"}, "notes_on_the_results": {"notes": ["In the calculated order, spins are opposed in all of the V–V pairs at 3.32 Å. The real crystal's pattern can be another.", "The easiest direction comes out as [1 0.26 0.66]. Spins along [−0.35 1 −0.31] cost 0.0110 meV per magnetic atom more, and along [−0.66 −0.21 1], the hardest, 0.0384. The barrier between the first two is K = 0.0141 MJ/m³, to within about 0.0003 from the k-points and their smearing. K is less than semilocal functionals usually miss by in an insulator, so which direction is easier isn't settled.", "In meV per magnetic atom, the energy along [−0.35 1 −0.31] less that along [1 0.26 0.66] is made of +0.0149 from spin–orbit coupling in second variation and −0.0039 from the dipolar fields between the atoms (without a sample's shape). Half the change in each element's spin–orbit energy is Li +0.0000, V +0.0149, H +0.0000, P −0.0001, O +0.0001. That splits what two elements cause together equally between them, and would add up to the first part if second order were exact.", "Orbital moments are means over a site's atoms, projected on orthogonalised (Löwdin) atomic orbitals, in second variation, and positive where parallel to the atom's spin.", "The dipolar part is summed over the spin density of the run without spin–orbit coupling. It leaves out each atom's field on itself, taking an atom to be all the points that lie nearest to it. With touching spheres as the atoms, it would be +0.0000 meV per magnetic atom, in place of −0.0039.", "In its projected form, r²SCAN sees the spin density only along the direction that is being tested, so a tilt of the spins away from that direction has no exchange field.", "The finest k-mesh has 384 points, with a smearing of 0.05 eV. The directions are compared by their free energies at that smearing. The PAW data and the cutoff, of 594 eV, are the defaults of the DFT code."]}, "run_times": {"this_property": ["r²SCAN single point (24 atoms, 48 k-points, spin-polarised): 2.8 min on 4 vCPUs (Intel Xeon).", "NumPy and SciPy, dipolar sum over the spin density: 48 s on 4 vCPUs (Intel Xeon).", "r²SCAN single point with force-theorem magnetic anisotropy, continued from the converged state (24 atoms, 48 k-points, 384-point k-mesh for the non-self-consistent bands, spin-polarised): 31 min on 4 vCPUs (Intel Xeon).", "Together these used 2.3 vCPU-hours."]}}